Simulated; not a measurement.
{"material": "amorphous SiO₂/largely crystalline HfO₂ with an oxide layer of 75% Nb and 25% Mo", "family": "dipole layers between amorphous silica and largely crystalline hafnia", "design": {"dopant": "Mo", "codopant": "Nb", "share": 75}, "added_cations_1e14_per_cm2": {"Mo": 1.81, "Nb": 5.44}, "method": "Learned potentials made this structure. NEP89 quenched the two films, and PET-MAD relaxed them, and then, with every mass set to 25 u, melted the middle of the stack at 5000 K, held it at 3200 K for 4.5 ps, cooled it to 1400 K in 9 ps and then to 100 K, and relaxed it. r²SCAN at 500 eV (PAW, Γ point, dipole correction) then relaxed it for up to 12 steps, towards 0.12 eV/Å. Atoms tagged 0 stayed where the potentials put them, and those tagged 2 moved as one body. The undoped stacks' and crystalline oxides' values were calculated beforehand in the DFT code, with the same PAW files. A threshold shift is the vacuum step of a blank, which is the same stack with a layer of HfO₂, less this stack's.", "check_against_measurements": "This method missed its check: for six elements, differences between mean shifts were 0.32 V off, where 0.25 was allowed and predicting no change gives 0.44. That supports a large change's direction, and not its size. The other quantities are unchecked. No measured shift was compared for Mo. No measured shift was compared for Nb.", "limits": "There is no silicon channel, gate metal or fixed charge, and the layer was put at the interface by hand. The potentials have no explicit long-range electrostatics. PET-MAD's energies favour large dipoles more than r²SCAN's do, so it probably exaggerates differences between layers. The slab's free faces can set its gap. The melt's height is fixed by an assumed volume for each oxide, which the added thickness mostly repeats.", "note": "This is one small glass. Its step scatters from glass to glass by 0.6 to 1.2 V, depending on the layer, so only the mean of many is a prediction. A state's shares are as the DFT code divides it among the atoms, and another division would give other shares.", "zero_of_the_shifts": "The blank only adds HfO₂ to HfO₂, which should shift nothing, yet its vacuum step lies 0.26 ± 0.05 V from that of the stack with no layer, for an unknown cause. So the zero of these shifts is unsure by about that much, and those from the blank were mostly more negative than the measured ones. This layer's mean shift is negative from the blank and positive from the stack with no layer, so the calculation doesn't show which way it moves a threshold.", "threshold_shift_of_all_cells_V": {"mean": -0.178, "standard_error": 0.065, "cells": 124, "mean_from_the_stack_with_no_layer": 0.084}, "r2SCAN": {"vacuum_step_hafnia_less_silica_eV": -1.423, "slab_gap_eV": 1.872, "highest_filled_state_shares": {"O": 0.93, "Si": 0.07, "Hf": 0.0, "Mo": 0.0, "Nb": 0.0}, "lowest_empty_state_shares": {"O": 0.38, "Si": 0.0, "Hf": 0.02, "Mo": 0.57, "Nb": 0.04}, "threshold_shift_V": 0.425, "largest_force_left_eV_per_angstrom": 0.114, "dopants": {"Mo": {"effective_coordination_number": 4.07, "oxygen_bond_angstrom": 1.82, "share_of_its_oxygens_on_Si": 0.0, "share_of_its_oxygens_on_Hf": 0.44}, "Nb": {"effective_coordination_number": 5.25, "oxygen_bond_angstrom": 1.95, "share_of_its_oxygens_on_Si": 0.16, "share_of_its_oxygens_on_Hf": 0.48}}, "Si_O_Si_bridges": 45, "oxygens_on_one_Si": 5, "O_O_bonds": 0}, "structure_from_the_learned_potentials": {"cell_angstrom": [10.5, 10.5, 30.0], "elements": "O O Si Si Si Si O Si O O O Si O O O O O O O O Si Si Si Si O O O O O O O Si O O O O O O Si O Si O O O Si Si Si Si O O Si Si Si O O O Si O O O O O O Si Si Si O O O O O O Hf O O O Hf O Hf O O Hf Hf O Hf O O O O Hf O Hf Hf O O O O O O O O O O O O O O O O Hf O O Hf Hf O Hf O O O O Hf Hf Hf O Hf Hf Hf Hf O O O O O O Hf O O O O Hf Hf O O Hf O O Mo Nb O O Nb O O O O Nb O Nb O O Nb Nb O O O O O O O O O O Mo", "tags": "01000011111001110101001001000010001001101101101111101111101100010011000011211122222122212221112211222121211111121222211212121221121122211211212111111111111111111111111111111", "positions_angstrom": [[1.488, 1.186, 6.906], [3.662, 1.495, 9.79], [5.208, 3.607, 6.25], [2.001, 6.512, 8.471], [0.108, 1.765, 7.6], [2.524, 10.424, 6.68], [0.14, 3.586, 11.097], [8.893, 10.247, 11.7], [3.714, 3.33, 11.703], [4.116, 0.664, 12.221], [6.431, 2.626, 12.672], [10.142, 4.735, 7.9], [2.964, 9.984, 8.198], [9.713, 8.889, 11.303], [4.911, 9.698, 10.174], [8.331, 10.1, 13.191], [0.076, 7.246, 5.106], [7.059, 2.412, 15.907], [6.92, 10.474, 6.118], [5.856, 9.136, 12.656], [5.449, 0.636, 6.452], [6.545, 5.991, 6.391], [4.22, 4.871, 11.445], [3.738, 6.014, 6.115], [5.057, 3.62, 7.866], [6.494, 3.765, 10.027], [7.717, 6.801, 5.635], [5.443, 2.107, 5.773], [2.614, 6.814, 5.282], [1.752, 9.341, 5.748], [2.245, 7.177, 9.916], [5.653, 4.68, 8.929], [9.348, 0.839, 7.091], [1.266, 7.563, 7.474], [7.021, 7.616, 10.202], [9.539, 5.99, 7.079], [3.376, 6.123, 7.7], [3.416, 8.57, 11.904], [9.48, 4.677, 10.761], [9.103, 8.836, 6.221], [4.597, 9.639, 11.802], [0.28, 1.708, 9.21], [10.342, 3.314, 7.12], [9.729, 1.101, 11.543], [6.735, 3.889, 11.658], [9.23, 7.217, 6.035], [3.319, 1.81, 11.341], [6.934, 9.544, 13.815], [4.42, 5.21, 9.866], [9.158, 4.486, 9.175], [0.342, 2.009, 10.813], [4.172, 0.146, 9.077], [2.516, 7.294, 11.52], [8.272, 4.337, 11.78], [9.91, 6.211, 11.009], [1.169, 7.532, 12.346], [10.104, 7.466, 12.008], [7.96, 9.428, 8.315], [1.738, 1.579, 11.495], [7.641, 10.308, 10.665], [6.523, 4.466, 5.824], [3.907, 4.44, 5.687], [3.986, 0.092, 5.932], [7.371, 9.016, 9.738], [1.427, 7.761, 5.858], [8.323, 10.082, 6.889], [5.676, 5.033, 12.135], [9.305, 7.278, 13.392], [5.176, 6.732, 5.924], [1.083, 5.178, 8.511], [6.45, 5.825, 8.042], [5.37, 0.556, 8.072], [7.506, 1.946, 20.794], [9.202, 3.092, 20.935], [7.49, 4.361, 23.072], [4.254, 8.494, 18.898], [5.795, 9.801, 19.438], [9.221, 8.273, 21.133], [7.491, 8.142, 24.45], [0.495, 6.895, 22.869], [3.99, 4.366, 23.081], [5.741, 5.477, 23.355], [3.988, 8.144, 24.456], [2.297, 8.317, 20.904], [5.741, 0.233, 23.363], [0.49, 4.365, 23.081], [9.24, 1.596, 24.843], [0.369, 8.63, 19.25], [2.239, 1.6, 24.851], [3.99, 2.896, 24.474], [5.74, 1.598, 24.841], [0.47, 7.14, 20.72], [7.464, 7.164, 20.77], [2.3, 3.109, 20.96], [2.24, 9.293, 24.887], [2.24, 4.045, 24.894], [4.194, 1.83, 15.394], [9.534, 7.828, 16.818], [9.237, 4.041, 24.892], [0.493, 9.619, 23.071], [3.983, 1.647, 22.888], [2.23, 6.968, 18.285], [2.239, 6.85, 24.834], [5.779, 0.807, 17.755], [7.489, 1.643, 22.886], [1.548, 4.72, 17.341], [5.792, 5.763, 21.232], [5.741, 3.023, 21.011], [2.129, 5.763, 21.051], [5.763, 4.465, 19.541], [3.992, 3.258, 19.14], [3.978, 6.895, 22.87], [9.256, 9.723, 19.734], [0.492, 8.143, 24.456], [5.742, 9.289, 24.882], [2.24, 0.239, 23.368], [7.49, 9.616, 23.064], [4.313, 9.559, 16.246], [5.701, 8.303, 20.95], [3.989, 9.62, 23.071], [2.038, 9.849, 19.575], [0.49, 2.896, 24.475], [3.955, 1.939, 20.762], [9.242, 6.846, 24.823], [0.527, 2.05, 20.823], [9.24, 5.476, 23.355], [2.24, 5.483, 23.36], [4.008, 7.19, 20.691], [5.806, 0.491, 21.093], [5.743, 4.042, 24.893], [10.431, 6.108, 19.031], [2.231, 0.59, 21.26], [5.738, 6.848, 24.821], [0.492, 1.648, 22.888], [7.49, 2.894, 24.471], [4.147, 5.729, 19.336], [9.153, 0.527, 21.292], [9.239, 9.286, 24.881], [9.415, 1.874, 17.355], [3.756, 0.79, 17.109], [9.242, 0.233, 23.364], [0.504, 3.52, 19.344], [7.489, 6.889, 22.867], [2.409, 4.554, 19.368], [2.306, 9.862, 17.575], [3.178, 5.919, 12.058], [0.486, 3.128, 17.002], [0.603, 6.645, 17.124], [5.712, 4.459, 17.46], [7.512, 5.748, 19.304], [3.333, 8.128, 17.005], [0.322, 3.127, 15.343], [8.033, 10.316, 16.542], [9.447, 4.342, 17.576], [10.377, 5.928, 15.504], [5.725, 5.369, 15.94], [7.316, 8.347, 14.813], [9.118, 4.508, 19.417], [7.554, 5.773, 15.627], [7.511, 8.671, 19.254], [5.772, 2.183, 14.494], [8.82, 7.08, 15.223], [1.788, 7.726, 16.0], [6.242, 0.366, 14.446], [4.53, 6.789, 16.213], [3.822, 0.542, 19.272], [7.496, 3.24, 19.135], [7.764, 0.657, 19.174], [5.27, 4.151, 14.661], [9.29, 5.721, 21.189], [1.901, 2.044, 17.301], [0.405, 0.612, 19.435], [7.699, 1.279, 17.265]]}, "structure_after_r2SCAN": {"cell_angstrom": [10.5, 10.5, 30.0], "elements": "O O Si Si Si Si O Si O O O Si O O O O O O O O Si Si Si Si O O O O O O O Si O O O O O O Si O Si O O O Si Si Si Si O O Si Si Si O O O Si O O O O O O Si Si Si O O O O O O Hf O O O Hf O Hf O O Hf Hf O Hf O O O O Hf O Hf Hf O O O O O O O O O O O O O O O O Hf O O Hf Hf O Hf O O O O Hf Hf Hf O Hf Hf Hf Hf O O O O O O Hf O O O O Hf Hf O O Hf O O Mo Nb O O Nb O O O O Nb O Nb O O Nb Nb O O O O O O O O O O Mo", "tags": "01000011111001110101001001000010001001101101101111101111101100010011000011211122222122212221112211222121211111121222211212121221121122211211212111111111111111111111111111111", "positions_angstrom": [[1.488, 1.186, 6.906], [3.659, 1.505, 9.78], [5.208, 3.607, 6.25], [2.001, 6.512, 8.471], [0.108, 1.765, 7.6], [2.524, 10.424, 6.68], [0.142, 3.663, 11.081], [8.871, 10.336, 11.672], [3.731, 3.351, 11.706], [4.075, 0.694, 12.219], [6.421, 2.734, 12.637], [10.142, 4.735, 7.9], [2.964, 9.984, 8.198], [9.712, 8.995, 11.246], [4.87, 9.698, 10.19], [8.301, 10.204, 13.159], [0.076, 7.246, 5.106], [6.888, 2.652, 15.802], [6.92, 10.474, 6.118], [5.828, 9.207, 12.667], [5.449, 0.636, 6.452], [6.545, 5.991, 6.391], [4.203, 4.902, 11.436], [3.738, 6.014, 6.115], [5.057, 3.62, 7.866], [6.514, 3.798, 10.021], [7.717, 6.801, 5.635], [5.443, 2.107, 5.773], [2.614, 6.814, 5.282], [1.752, 9.341, 5.748], [2.24, 7.198, 9.912], [5.653, 4.68, 8.929], [9.348, 0.839, 7.091], [1.266, 7.563, 7.474], [7.068, 7.644, 10.242], [9.539, 5.99, 7.079], [3.376, 6.123, 7.7], [3.386, 8.584, 11.943], [9.476, 4.748, 10.733], [9.103, 8.836, 6.221], [4.558, 9.665, 11.81], [0.28, 1.738, 9.209], [10.342, 3.314, 7.12], [9.695, 1.198, 11.528], [6.744, 3.988, 11.635], [9.23, 7.217, 6.035], [3.304, 1.841, 11.321], [6.898, 9.689, 13.803], [4.406, 5.2, 9.853], [9.143, 4.499, 9.163], [0.329, 2.081, 10.801], [4.172, 0.146, 9.077], [2.48, 7.319, 11.521], [8.276, 4.441, 11.771], [9.899, 6.294, 10.916], [1.112, 7.57, 12.315], [10.051, 7.544, 11.933], [7.96, 9.428, 8.315], [1.721, 1.645, 11.484], [7.614, 10.37, 10.638], [6.523, 4.466, 5.824], [3.907, 4.44, 5.687], [3.986, 0.092, 5.932], [7.4, 9.038, 9.749], [1.427, 7.761, 5.858], [8.323, 10.082, 6.889], [5.668, 5.121, 12.096], [9.145, 7.379, 13.244], [5.176, 6.732, 5.924], [1.083, 5.178, 8.511], [6.45, 5.825, 8.042], [5.37, 0.556, 8.072], [7.331, 2.299, 20.679], [9.04, 3.45, 20.817], [7.312, 4.731, 22.952], [4.1, 8.766, 18.757], [5.605, 10.106, 19.338], [9.045, 8.617, 21.029], [7.313, 8.512, 24.331], [0.318, 7.265, 22.75], [3.813, 4.736, 22.962], [5.564, 5.847, 23.235], [3.811, 8.514, 24.337], [2.137, 8.658, 20.769], [5.563, 0.603, 23.244], [0.313, 4.735, 22.961], [9.063, 1.966, 24.724], [0.184, 8.944, 19.147], [2.062, 1.97, 24.731], [3.813, 3.266, 24.355], [5.563, 1.968, 24.721], [0.309, 7.482, 20.615], [7.291, 7.495, 20.648], [2.128, 3.452, 20.844], [2.063, 9.663, 24.768], [2.063, 4.415, 24.774], [4.019, 1.946, 15.205], [9.34, 7.845, 16.759], [9.059, 4.411, 24.773], [0.316, 9.989, 22.951], [3.805, 2.017, 22.768], [2.062, 7.209, 18.172], [2.061, 7.22, 24.715], [5.618, 1.036, 17.597], [7.311, 2.013, 22.766], [1.433, 4.942, 17.212], [5.631, 6.115, 21.102], [5.568, 3.371, 20.879], [1.971, 6.112, 20.952], [5.601, 4.798, 19.406], [3.813, 3.575, 19.009], [3.801, 7.265, 22.751], [9.078, 10.043, 19.628], [0.315, 8.513, 24.336], [5.565, 9.659, 24.763], [2.063, 0.609, 23.249], [7.313, 9.986, 22.945], [4.149, 9.773, 16.111], [5.514, 8.65, 20.846], [3.811, 9.99, 22.952], [1.85, 10.169, 19.437], [0.313, 3.266, 24.356], [3.783, 2.271, 20.624], [9.064, 7.216, 24.703], [0.36, 2.364, 20.699], [9.063, 5.846, 23.235], [2.062, 5.853, 23.24], [3.835, 7.508, 20.571], [5.62, 0.844, 20.967], [5.566, 4.412, 24.774], [10.357, 6.355, 18.975], [2.055, 0.934, 21.124], [5.561, 7.218, 24.702], [0.315, 2.018, 22.769], [7.313, 3.264, 24.352], [3.979, 6.036, 19.23], [8.985, 0.886, 21.167], [9.062, 9.656, 24.761], [9.234, 2.203, 17.283], [3.582, 1.003, 16.955], [9.064, 0.603, 23.244], [0.337, 3.773, 19.194], [7.311, 7.259, 22.748], [2.229, 4.88, 19.257], [2.134, 10.105, 17.444], [3.139, 5.935, 12.041], [0.31, 3.358, 16.89], [0.47, 6.793, 16.998], [5.572, 4.758, 17.322], [7.359, 6.074, 19.18], [3.176, 8.349, 16.876], [0.114, 3.372, 15.235], [7.938, 10.596, 16.484], [9.347, 4.728, 17.445], [10.315, 6.121, 15.301], [5.536, 5.563, 15.745], [7.274, 8.519, 14.83], [8.972, 4.835, 19.307], [7.376, 5.854, 15.35], [7.332, 8.992, 19.147], [5.634, 2.321, 14.387], [8.696, 7.15, 15.089], [1.612, 7.949, 15.896], [6.19, 0.524, 14.392], [4.358, 7.001, 16.066], [3.653, 0.84, 19.135], [7.344, 3.569, 19.008], [7.567, 0.979, 19.078], [5.027, 4.275, 14.558], [9.1, 6.073, 21.065], [1.732, 2.278, 17.134], [0.225, 0.928, 19.306], [7.526, 1.556, 17.177]]}, "run_times": ["melt and quench of 2 cells with the learned potential PET-MAD, 64 runs (173 atoms): 2,499 to 8,274 s each on 4 vCPUs (AMD EPYC, Intel Xeon).", "r²SCAN relaxation, 127 runs (173 atoms): 129 to 1,338 s each on 16 vCPUs (AMD EPYC, Intel Xeon).", "HSE06 single point, 4 runs (173 atoms): 445 to 1,099 s each on 16 vCPUs (AMD EPYC, Intel Xeon)."]}